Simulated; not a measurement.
{"formula": "BaAg2F5", "space_group": "C2/m", "property": "band gap", "method": {"name": "HSE06, without phonons or spin–orbit coupling", "program": "dft", "known_error": "In our tests HSE06 left no gap in two magnets that are measured to have one of about 1 eV or more."}, "notes": ["The calculation keeps the crystal's symmetry, so it could miss a gap that needs orbitals or charges to order, or atoms to pair.", "The remaining notes are on the crystal's structure and ground state.", "Without a U, r²SCAN+rVV10 can turn an insulating oxide or halide with moments into a metal.", "r²SCAN+rVV10 can give a metal moments that are too large, or that the real one lacks, and can choose the wrong order."], "values": {"band_gap_eV": 0.0, "sizes_of_the_largest_moments_within_atomic_spheres_μB": {"Ag": 0.29}}, "structure": {"cell": {"a": 13.5, "b": 4.247, "c": 4.243, "beta": 103.3}, "sites": [["Ag", "4i", 0.3154, 0, 0.3595], ["Ba", "2a", 0, 0, 0], ["F", "2d", 0, 0.5, 0.5], ["F", "4i", 0.1455, 0, 0.6012], ["F", "4i", 0.3561, 0, 0.8929]], "relaxed_in": "r²SCAN+rVV10", "starting_structure": "a calculated one from the Alexandria database"}, "ground_state": {"method": "r²SCAN+rVV10", "program": "dft", "energy_above_hull_meV_per_atom": 40, "band_gap_eV": 0.0, "magnetic_order": "antiferromagnetic"}, "notes_on_the_results": {"notes": ["The remaining notes are on the crystal's structure and ground state.", "The crystal's relaxation began in space group I4/mmm with 8 atoms in the primitive cell, and didn't keep that symmetry."]}, "run_times": {"this_property": ["HSE06 single point with band energies (16 atoms, 80 k-points, bands at 8 k-points, spin-polarised): 73 s on 16 vCPUs (AMD EPYC).", "PBEsol+U single point (16 atoms, 12 k-points, spin-polarised): 7 s on 4 vCPUs (Intel Xeon).", "HSE06 single point (16 atoms, 80 k-points, spin-polarised): 61 s on 16 vCPUs (AMD EPYC).", "Together these used 36 vCPU-minutes."]}}